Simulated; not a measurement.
{"formula": "Sc2NiGa3", "space_group": "Cm", "property": "optical response and colour of a metal", "method": {"name": "r²SCAN", "program": "dft", "known_error": "In our tests on 21 metals, its reflectance near 633 nm missed the measured one by 4 percentage points in the median, but by 19 to 28 in copper, TiN and AuAl₂, and in an earlier test by 38 in VN."}, "notes": ["The spectrum is that of independent particles, without local fields or spin–orbit coupling. The free electrons' damping isn't calculated, but taken as 0.1 eV. The transitions between bands are smeared by 0.1 eV, and their lifetimes, which would smooth peaks and dips, are left out.", "A reflectance is a flat surface's at normal incidence, and the colour is that of its mirror reflection in daylight. They and ε are means over polarisations. The film is free-standing and has that mean ε, and the sunlight is AM1.5G. The sphere is far smaller than the wavelength, and a value for a range is a mean over photon energy.", "The lowest plasmon is taken as the first energy at which ε₁ rises through zero with an ε₂ under 2, or under 5 if that zero is sharp. The strongest peak of energy loss can lie far higher. Over 8 eV ε₁ often grazes zero, so the plasmon can be many eV wide, and another zero could have counted. Its energy hasn't been tested against measurement."], "values": {"unscreened_plasma_energy_of_free_electrons_eV": 3.36, "least_unscreened_plasma_energy_over_polarisations_eV": 3.04, "polarisation_of_plasmon_and_onset": "in the direction in which the crystal conducts best", "lowest_plasmon_eV": 14.58, "interband_onset_eV": null, "reflectance_percent": {"450 nm": 49, "550 nm": 46, "633 nm": 49, "650 nm": 50}, "permittivity_at_633_nm": {"ε1": 2.4, "ε2": 17}, "interband_ε2": {"0.5 eV": 59, "0.75 eV": 43, "1 eV": 30, "1.25 eV": 25, "1.5 eV": 24, "2 eV": 17, "3 eV": 15, "5 eV": 12}, "colour_CIELAB": {"L*": 75, "a*": 2, "b*": -2, "C*": 3}, "sunlight_absorbed_by_an_opaque_piece_percent": 45, "daylight_through_a_10_nm_film_percent": 27, "width_of_hyperbolic_range_eV": 0.0, "absorption_of_a_small_sphere_in_water_um2_per_um3": {"400 to 700 nm": 14, "700 to 1350 nm": 5.7}, "mean_interband_ε2_from_800_to_2500_nm": 34}, "structure": {"cell": {"a": 9.718, "b": 4.197, "c": 6.579, "beta": 131.77}, "sites": [["Sc", "2a", 0, 0, 0], ["Sc", "2a", 0.0729, 0, 0.5724], ["Ni", "2a", 0.3617, 0, 0.5627], ["Ga", "2a", 0.3677, 0, 0.1834], ["Ga", "2a", 0.6805, 0, 0.9542], ["Ga", "2a", 0.7087, 0, 0.4195]], "relaxed_in": "r²SCAN", "starting_structure": "a calculated one from the Alexandria database"}, "ground_state": {"method": "r²SCAN", "program": "dft", "energy_above_hull_meV_per_atom": 42, "magnetic_order": "none"}, "notes_on_the_results": {"notes": ["The free electrons' plasma energy is 3.36 eV (3.5 nearly perpendicular to the ab plane, 3.5 along b and 3.0 at 5° from a). The plasmon is given for light polarised in the direction in which the crystal conducts best. That polarisation's ε₁ first rises through zero at 1.15 eV, but with an ε₂ of 27 that is too damped to count as a plasmon. The lowest zero that is sharp, or has little loss, is the plasmon at 14.58 eV.", "For light polarised in the direction in which the crystal conducts best, the ε₂ of the transitions between bands is already over 1 at 0.3 eV, the lowest energy that is looked at, so no onset is given. A clear window, in which it stays under 1 just above the plasmon, is looked for only where the plasmon lies under 5 eV.", "At 633 nm, by axis, ε is −3.4 + 14i along c, 4.3 + 14i along b and 6.2 + 22i perpendicular to the bc plane. Depending on the polarisation, the reflectance runs from 44 to 53%, a contrast of 9 points.", "The absorption of a small sphere of it in water has no strong, clear peak between 0.5 and 5 eV, but rises to 46 μm² per μm³ by 5 eV. The sphere's plasmon needs ε₁ near −3.5 and a small ε₂.", "From 2.44 eV to 4.25 eV, ε₁ is negative for one polarisation and positive for another, and that is the widest of several such stretches. But to count as hyperbolic it has to be larger in size than ε₂ in both, and no such range is 0.05 eV wide. Within that stretch it comes nearest at 2.68 eV, where ε is −2.9 + 17i at 24° from a and 6.0 + 17i along b."]}, "run_times": {"this_property": ["r²SCAN single point with independent-particle optics (6 atoms, 576 k-points, 144-point k-mesh for the optics, 86 bands, k·p interpolation between the k-points): 1.8 min on 4 vCPUs (AMD EPYC)."]}}